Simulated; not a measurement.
{"film": "amorphous In–Zn oxide (In:Zn = 5:1)", "defect": "an oxygen vacancy", "method": "Plane-wave PAW DFT in VASP 6.6.1, with the potentials In_d, Ga_d_GW, Zn, O and H, at 450 eV, in a periodic amorphous cell of about 72 metal atoms, made self-consistent at the one k-point (¼, ¼, ¼). Each run begins with a rough one in PBEsol, which in a charged cell gives a BRMIX warning, as it starts from neutral atoms. Every run is a single point at a structure that r²SCAN relaxed in our DFT code, in a cell that a learned potential had quenched. A defect's structure is a minimum from a search about one site. It needn't be the lowest there, nor its charge the stable one. The cell has one defect for about 100 O, and a uniform background cancels any charge. Its O are matched to the perfect film's by the least movement, which also names any vacant site, and a distance from the defect is from the nearest of that site and its H. r²SCAN and LAK are meta-GGAs, and HSE06 is a screened hybrid. A quadrupole coupling, as NMR sees it, is C_Q = eQV_zz/h, where V_zz is the largest principal value in size of the electric field gradient at the nucleus, with the atoms at rest and no spin. η is that tensor's asymmetry, from 0 to 1, and near 1 the sign of C_Q means little. Q is 2.85783 for ²H, −25.58 for ¹⁷O, 772 for ¹¹⁵In, 107 for ⁷¹Ga and 122 for ⁶⁷Zn, in mb (Pyykkö, Mol. Phys. 116, 1328, 2018), the last good to 8%. The cores are frozen, so their polarisation is left out. The atoms described are any H, any hydroxyl's O, the nearest metal to any H on metal and, where electrons are trapped, the nearby metal or pair of metals whose spheres gain most s electrons in r²SCAN. Beside an H, those must also match the metals that hold the electrons in our DFT code. If that leaves no O or no metal, the most changed one is added, which is that within 4 Å whose 1s level the defect moves most, up or down. In, Ga and Zn count as bonded to O within 2.65, 2.35 and 2.5 Å, and to H within 2.45, 2.2 and 2.25, and H to O within 1.3.", "film's_making": "The film is modelled by 7 cubic, periodic and stoichiometric cells of 174 atoms, with no surface and no hydrogen of their own. A learned potential cooled each from a melt, at 30 K/ps from 1,900 to 700 K, at no pressure. Most compositions were cooled more slowly, but those like this one then tend to crystallise. 1 more of this film's cells was dropped for beginning to crystallise. r²SCAN relaxed the cells to zero pressure, though a cube keeps a shear stress of about 1 GPa, and aged them: it put a vacancy (neutral, and +2) or a proton at each O, or a hydride beside each metal atom, relaxed, undid that and relaxed again, and kept any form that was over 0.04 eV lower with no O–O or metal–metal bond. A wider search can still find lower ones. A sputtered or ALD film isn't made so, and its structure may differ.", "known_errors": "Against PySCF's r²SCAN with all electrons in 11 small molecules, the gradients at In, Ga and Zn were on average 10 to 12% too small with the usual potentials, and 2 to 4% with semicore ones, which free the next s and p shells. With either they were about 4% too small at O, and 3% too large at H. In four cells of amorphous InGaZnO₄, semicore potentials raised In's by 10%, Ga's by 9% and Zn's by 4%. No value here is corrected for that. In five defects' cells with the usual potentials, a cutoff of 600 eV or four k-points moved an element's in r²SCAN by under 1% on average. No larger cell was tried, and no second code has repeated a film.", "lab_check": "Against seven measured couplings of Zn, Ga and O in crystalline oxides and hydroxides, r²SCAN's median miss was 20%, which misses our bar of 15%, LAK's 20% and HSE06's 18%. r²SCAN's were 20 to 26% too small at three Ga, 43% at the one Zn, and up to 17% too large at three O. With semicore potentials, which we tried afterwards, its median miss was 18%. We found none at In or H, or in a film.", "series": "Quadrupole couplings: oxygen vacancies in amorphous In–Zn oxide (In:Zn = 5:1)", "cell": {"name": "cell 2, site 136", "atoms_with_no_defect": "In60 Zn12 O102", "side_Å": 13.31, "film's_density_g/cm³": 6.63}, "charge": "+2", "metals_about_the_vacant_site_in_the_perfect_film": "In4", "atoms_within_4_Å_of_the_defect_or_described_below,_by_their_numbers_in_this_cell,_xyz_in_Å": "the vacant site: 0.00 0.00 0.00; In 49: -1.33 0.55 1.59; In 6: -1.08 0.16 -1.93; O 163: 0.56 1.48 1.70; O 101: -0.99 -1.76 -1.21; In 50: 1.17 -1.77 -1.22; O 107: 2.60 -0.71 -0.16; O 116: 0.96 -0.12 -2.62; In 59: 2.45 1.07 0.91; O 138: -1.47 -1.54 2.01; O 172: -1.57 2.55 0.51; O 110: 1.77 2.42 -0.81; O 103: -0.68 2.21 -2.41; O 79: 1.23 -3.09 0.57; O 128: -3.00 1.02 -1.51; O 167: 2.47 -0.42 2.56; O 72: -3.42 0.24 1.09; In 18: -0.06 3.55 -0.72; Zn 68: 1.21 2.01 -2.99; In 35: 2.71 -2.29 1.75; O 165: -1.11 0.60 3.75; In 8: -0.60 -3.50 1.81; Zn 60: -3.31 -1.70 1.44", "about_this_form": ["A wider search in r²SCAN has since found a lower form at this site and charge."], "nuclei": [{"nucleus": "¹⁷O of atom 101", "is": "the most changed O within 4 Å", "neighbours_(and_how_many_O_each_metal_has)": "In at 2.06 Å (5 O), In at 2.16 Å (5 O), In at 2.32 Å (6 O)", "from_the_defect_Å": 2.36, "in_the_perfect_film": "In at 2.18 Å (6 O), In at 2.18 Å (6 O), In at 2.39 Å (6 O), In at 2.50 Å (6 O)", "moved_from_there_Å": 0.81, "in_the_perfect_film_in_r²SCAN": {"C_Q_MHz": 4.4, "η": 0.62}, "C_Q_MHz": {"r²SCAN": 5.14, "LAK": 4.8, "HSE06": 5.43}, "η": {"r²SCAN": 0.91, "LAK": 0.93, "HSE06": 0.91}}, {"nucleus": "¹¹⁵In of atom 49", "is": "the most changed metal within 4 Å", "neighbours": "O at 2.11, 2.14, 2.17, 2.17 and 2.30 Å; nearest metal Zn at 3.00 Å", "from_the_defect_Å": 2.15, "in_the_perfect_film": "O at 2.07, 2.10, 2.12, 2.19 and 2.27 Å; nearest metal Zn at 2.94 Å", "moved_from_there_Å": 0.2, "in_the_perfect_film_in_r²SCAN": {"C_Q_MHz": -113, "η": 0.41}, "C_Q_MHz": {"r²SCAN": 281, "LAK": 277, "HSE06": 301}, "η": {"r²SCAN": 0.64, "LAK": 0.65, "HSE06": 0.64}}], "other_atoms_within_4_Å": {"columns": "the atom (and its neighbours), its distance from the defect in Å, C_Q in MHz in the perfect film in r²SCAN, the same here in r²SCAN, LAK and HSE06, and η here in r²SCAN", "rows": ["In 6 (5 O, was 6 O) 2.22 -99 -236 -234 -258 0.95", "O 163 (In3) 2.32 4.24 5.79 5.45 6.05 0.33", "In 50 (5 O, was 6 O) 2.45 231 -216 -215 -228 0.80", "O 107 (In4, was In3) 2.70 4.36 4.05 3.85 4.21 0.74", "O 116 (In3Zn) 2.80 5.14 4.92 4.55 5.21 0.50", "In 59 (5 O) 2.82 -414 -83 -84 87 0.98", "O 138 (In2Zn2) 2.93 2.27 -2.91 -2.71 -3.16 0.58", "O 172 (In4) 3.04 -2.48 -2.07 -2.02 -2.12 0.50", "O 110 (In3Zn) 3.11 -3.77 4.59 4.26 4.88 0.78", "O 103 (In3Zn, was In4Zn) 3.34 -0.76 -1.23 -1.07 -1.37 0.84", "O 79 (In3Zn) 3.37 -2.30 -2.37 -2.12 -2.51 0.58", "O 128 (In4) 3.51 2.03 2.44 2.29 2.57 0.69", "O 167 (In3) 3.58 4.18 3.45 3.13 3.68 0.64", "O 72 (In2Zn2) 3.60 -3.53 -3.85 -3.69 -4.06 0.67", "In 18 (5 O) 3.62 203 169 165 180 0.41", "Zn 68 (5 O) 3.80 22.3 29.7 30.4 29.7 0.63", "In 35 (5 O, was 4 O) 3.95 134 132 132 138 0.95", "O 165 (In3Zn) 3.96 2.42 -1.15 -1.23 -1.05 0.28", "In 8 (6 O) 3.98 -286 -326 -324 -343 0.22", "Zn 60 (4 O) 3.99 -16.8 -17.7 -18.0 -18.5 0.09"]}, "run_times": ["r²SCAN ground state, with core levels and field gradients, in VASP, 2 runs (173 to 174 atoms): 622 to 627 s each on 16 vCPUs (AMD EPYC, Intel Xeon).", "LAK ground state, with core levels and field gradients, in VASP (173 atoms): 1,200 s on 16 vCPUs (AMD EPYC).", "HSE06 ground state, with core levels and field gradients, in VASP (173 atoms): 1,909 s on 16 vCPUs (Intel Xeon)."]}